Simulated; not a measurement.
{"formula": "Ag3(AsF6)I2", "space_group": "C2/m", "property": "spin–orbit splittings at the band edges", "method": {"name": "r²SCAN with spin–orbit coupling", "program": "dft", "known_error": "In our tests on 11 semiconductors with no atom heavier than tellurium, r²SCAN's split-off energies were typically 5% under the measured ones (in Carrier and Wei, arXiv:cond-mat/0403409), while its gaps are usually too narrow, and its spin splittings have had only one test against measurement (Sakano et al., arXiv:1205.3005)."}, "notes": ["The bands, and so the gap, were made self-consistent with spin–orbit coupling, with no atom moved.", "The crystal has an inversion, which with time reversal keeps every level twofold, so no band's spins are split.", "The remaining notes are on the crystal's structure and ground state.", "r²SCAN+rVV10 puts Cu's and Ag's filled d levels too high, so such a compound's gap is typically 1 to 2 eV too narrow, and can close."], "values": {"r²SCAN_gap_without_the_coupling_eV": 2.09, "r²SCAN_gap_with_the_coupling_eV": 2.08, "valence_top_at": "Γ", "conduction_bottom_at": "Γ", "valence_spin_splitting_meV": 0, "valence_spin_splitting_coefficient_α_eV_Å": 0, "conduction_spin_splitting_meV": 0, "conduction_spin_splitting_coefficient_α_eV_Å": 0}, "structure": {"cell": {"a": 13.788, "b": 7.182, "c": 4.653, "beta": 91.01}, "sites": [["Ag", "2a", 0, 0, 0], ["Ag", "4f", 0.25, 0.25, 0.5], ["As", "2d", 0, 0.5, 0.5], ["I", "4i", 0.1911, 0, 0.0973], ["F", "4i", 0.3991, 0, 0.7198], ["F", "8j", 0.0548, 0.3272, 0.7109]], "relaxed_in": "r²SCAN+rVV10", "starting_structure": "a calculated one from the Alexandria database"}, "ground_state": {"method": "r²SCAN+rVV10", "program": "dft", "energy_above_hull_meV_per_atom": 0, "magnetic_order": "none"}, "notes_on_the_results": {"notes": ["Without the coupling, neither edge is a threefold level that lies clear of the other bands, so no split-off energy is given."]}, "run_times": {"this_property": ["r²SCAN single point, 2 runs (12 atoms): 5 s (48 k-points) and 11 s (192 k-points) on 4 vCPUs (AMD EPYC).", "r²SCAN single point with band energies (12 atoms, 48 k-points, bands at 104 k-points): 15 s on 16 vCPUs (AMD EPYC).", "r²SCAN single point with band energies (12 atoms, 48 k-points, bands at 5 k-points): 5 s on 4 vCPUs (AMD EPYC).", "r²SCAN+SOC single point with band energies (12 atoms, 48 k-points, with a search for the band edges over many further k-points): 17 s on 16 vCPUs (Intel Xeon).", "Together these used 9.9 vCPU-minutes."]}}